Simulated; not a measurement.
{"material": "amorphous Hf₈₄Mg₁₆ oxynitride with 49% N", "nominal_atomic_percent": {"Hf": 33.9, "Mg": 6.46, "N": 29.23, "O": 30.42}, "how_its_cells_were_made": "The learned potential PET-MAD-S 1.6 cooled 6 melts of about 100 atoms (starting temperature 4300 to 4500 K) at 95 to 290 K/ps, with its pressure corrected to DFT's, to 45% of their starting temperature, and then to 300 K in a few ps. VASP, in r²SCAN+rVV10 without spin, then relaxed each glass's atoms and volume at 0 K. Springs kept the hot anions from pairing. So fast a quench leaves more disorder than a real glass has, and the composition may really crystallise or unmix.", "cell": "Number 6 of 6. One cell's values scatter about the glass's.", "atoms_in_the_cell": {"Hf": 32, "Mg": 7, "N": 28, "O": 29}, "structure": {"method": "A learned potential's quench, last relaxed in r²SCAN+rVV10 by our DFT code.", "cubic_cell_side_angstrom": 10.766, "positions_angstrom": {"Hf": [[6.39, 6.75, 7.6], [2.07, 8.82, 5.52], [3.44, 2.68, 0.22], [0.69, 4.04, 9.22], [4.56, 9.4, 7.29], [9.45, 5.57, 5.28], [3.8, 4.32, 7.46], [1.54, 8.26, 1.57], [1.95, 5.83, 4.11], [4.79, 1.29, 5.02], [2.49, 0.96, 7.27], [7.86, 4.83, 2.65], [10.09, 2.82, 3.4], [1.09, 6.47, 7.28], [10.24, 10.75, 5.56], [1.15, 9.3, 8.88], [3.63, 10.21, 0.06], [8.26, 2.5, 0.53], [6.19, 7.72, 1.21], [3.49, 6.95, 9.39], [4.95, 3.65, 3.05], [5.9, 1.66, 9.21], [8.98, 7.2, 9.51], [5.87, 4.88, 10.57], [0.54, 1.46, 0.23], [7.61, 9.77, 6.78], [6.73, 9.55, 3.97], [0.75, 3.38, 6.1], [5.06, 6.75, 4.61], [2.84, 0.25, 3.04], [8.41, 4.02, 8.47], [9.05, 10.07, 0.89]], "Mg": [[9.88, 8.14, 3.74], [6.76, 9.52, 9.6], [0.34, 5.04, 1.11], [9.27, 0.84, 8.88], [7.73, 1.98, 5.7], [6.13, 0.53, 1.52], [6.66, 4.4, 5.66]], "N": [[8.75, 9.42, 4.9], [2.94, 10.58, 8.84], [2.58, 7.99, 7.46], [1.43, 3.38, 0.23], [3.61, 2.11, 3.49], [7.02, 3.29, 9.89], [5.98, 10.7, 8.01], [4.52, 4.05, 1.08], [0.55, 7.09, 5.28], [8.71, 3.71, 4.57], [10.59, 10.46, 10.04], [7.62, 5.8, 9.04], [5.08, 5.54, 6.36], [7.91, 8.39, 8.22], [9.76, 2.72, 9.64], [7.73, 0.59, 10.48], [5.9, 8.41, 5.99], [8.95, 0.63, 6.91], [3.43, 10.45, 5.76], [4.83, 1.12, 0.06], [6.03, 7.85, 3.15], [10.34, 4.73, 7.17], [2.17, 8.31, 10.42], [1.39, 2.59, 7.81], [6.98, 3.0, 2.07], [2.29, 0.79, 1.09], [0.25, 1.74, 4.85], [2.29, 5.4, 8.65]], "O": [[7.65, 10.25, 2.32], [1.25, 9.86, 3.94], [6.29, 5.21, 3.83], [6.61, 0.36, 5.33], [3.91, 2.34, 6.6], [10.69, 7.71, 8.39], [4.69, 6.74, 0.33], [9.57, 3.98, 1.71], [10.38, 5.64, 10.12], [5.99, 2.82, 4.76], [5.09, 8.06, 8.73], [4.25, 3.0, 9.11], [7.16, 5.89, 1.07], [5.52, 9.43, 0.4], [3.19, 9.27, 1.98], [3.17, 7.55, 4.44], [10.4, 8.81, 1.88], [8.08, 8.36, 0.22], [5.03, 10.73, 3.27], [7.23, 3.16, 7.18], [9.92, 1.29, 1.68], [2.22, 4.83, 6.01], [4.95, 5.49, 8.86], [1.39, 6.38, 2.18], [9.08, 6.36, 3.47], [3.79, 5.23, 3.69], [0.92, 10.2, 6.89], [0.53, 4.35, 4.0], [7.82, 5.97, 6.24]]}}, "density": {"method": "The volume that VASP's r²SCAN+rVV10 gave after the learned potential's quench.", "known_error": "It was 4% from the measured density (root mean square) in 45 oxide glasses and dense films.", "g_per_cm3": 8.97}, "thermal_conductivity": {"method": "Calculated by the harmonic theory of Allen and Feldman, in r²SCAN+rVV10 without spin, by our plane-wave PAW DFT code. That relaxed the cell's atoms again at its volume, to 0.003 eV/Å, and found its force constants by perturbation theory, at 500 eV and Γ. They were interpolated to 4×4×4 wavevectors, with the long-ranged forces of the Born charges. A mode's diffusivity sums its couplings to the others by the heat flux, and we gave that sum's delta function a Gaussian's standard deviation of 1.2 meV, which is four spacings of the lower half of the modes. The modes have Bose–Einstein statistics, and the structure is frozen at every temperature. Anharmonicity, the long free paths of sound waves, any electrons' heat and a film's interfaces are left out.", "known_error": "It usually reads low, and it failed its check on films. For about 55 bulk oxide glasses at room temperature, it gave a median 0.8 of the measured value, and 0.65 to 1.1 for eight in ten. About a quarter of those were measured as diffusivities, which we multiplied by our own heat capacities. For 19 oxide and nitride films the median was 0.8 too, but that range was 0.5 to 1.6, and it predicted the changes between one laboratory's films no better than assuming none. In–Zn and In–Ga–Zn oxides read 0.45 to 0.75, and no oxide of Hf or Zr could be checked. Other temperatures are nearly unchecked, and the cold values can be much lower still, as Si₃N₄'s was at 100 K.", "at_300_k_w_per_m_k": 0.729, "along_x_y_and_z_at_300_k_w_per_m_k": [0.715, 0.757, 0.716], "by_temperature_w_per_m_k": {"100 K": 0.372, "150 K": 0.5, "200 K": 0.6, "250 K": 0.675, "300 K": 0.729, "400 K": 0.798, "500 K": 0.837, "600 K": 0.861}}, "dielectric_response": {"method": "Perturbation theory in r²SCAN+rVV10 by our DFT code, on a shifted 2×2×2 mesh, with the ions' part from the harmonic modes at Γ. One soft mode can dominate that part in a cell.", "known_error": "These weren't themselves checked against measurements. In 356 oxide cells both constants were a median 2% above those of a method in VASP, whose static constant erred by about 25% against measured oxides. That one was 1.6 to 1.8 times too high for five of nine films with much La or Zr, and only 0.4 to 0.6 of the four highest measured constants, those of Nb₂O₅, SrTa₂O₆, LaLuO₃ and a bismuth borate.", "electronic_dielectric_constant": 5.61, "static_dielectric_constant": 23.7, "mean_born_charges_e": {"Hf": 4.78, "Mg": 2.13, "N": -3.26, "O": -2.64}}, "notes_on_the_results": {"remarks": ["2 of the 6 melts showed Bragg peaks at first, and ended amorphous only when cooled again, faster."]}, "run_times": ["r²SCAN+rVV10 relaxation, perturbation theory with a field and Allen–Feldman sums in our DFT code (96 atoms): 989 s on 16 vCPUs (AMD EPYC)."]}